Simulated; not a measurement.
{"formula": "GdAgSe2", "space_group": "I4_1md", "property": "magnetic ground state among collinear orders", "method": {"name": "r²SCAN+rVV10", "program": "dft", "known_error": "On compounds whose moments are Gd's in our tests, it told rightly whether a magnet has a net moment or is an antiferromagnet in 74 of 88, and gave a net moment to 14 of the 68 antiferromagnets. Its competing phases and elements may have used one too. Put on one zero, their energies agreed within 0.13 meV per atom in nine of ten, but about one magnetic run in fifty ended in another state."}, "notes": ["The moments are spins alone, and a site's is that within a sphere whose radius is about 0.4 of its atom's shortest bond."], "caution": "Some of these results are doubtful; see the notes after them.", "structure": {"cell": {"a": 5.7, "c": 12.107}, "sites": [["Ag", "4a", 0, 0, 0], ["Gd", "4a", 0, 0, 0.4749], ["Se", "4a", 0, 0, 0.2359], ["Se", "4a", 0, 0, 0.712]], "relaxed_in": "r²SCAN+rVV10", "starting_structure": "a calculated one from the Materials Project"}, "values": {"magnetic_order": "antiferromagnetic", "kind_of_order_is_decided_in_this_method": true, "net_moment_μB_per_formula_unit": 0.0, "site_moments_μB": {"Gd": [6.97, -6.97]}, "list_of_orders": [{"order": "the ground state's order (spins opposed in half of the Gd–Gd pairs at 4.16 Å and all at 5.70 Å)", "energy_meV_per_magnetic_atom": -5.0}, {"order": "spins opposed in half of the Gd–Gd pairs at 4.16 Å and half at 5.70 Å", "energy_meV_per_magnetic_atom": -3.4}, {"order": "spins opposed in 1/4 of the Gd–Gd pairs at 4.16 Å and half at 5.70 Å", "energy_meV_per_magnetic_atom": -2.7}, {"order": "spins opposed in all of the Gd–Gd pairs at 4.16 Å and none at 5.70 Å", "energy_meV_per_magnetic_atom": -2.3}, {"order": "parallel spins", "energy_meV_per_magnetic_atom": 0}]}, "ground_state": {"method": "r²SCAN+rVV10", "program": "dft", "energy_above_hull_meV_per_atom": 38}, "notes_on_the_results": {"notes": ["By their coarse meshes of k-points, the list's energies can be several meV off.", "The crystal lies 38 meV per atom above another structure of this formula, one from Alexandria in space group P-42_1m.", "Spins are opposed in half of the Gd–Gd pairs at 4.16 Å and in all at 5.70 Å. The spins form (110) layers 2.0 Å apart, two up and two down. The pairs that Se bridges at over 140° are Gd–Se–Gd at 5.70 Å (174 to 175°), all opposed.", "This is the lowest state found from seven collinear starts. The list's distances and energies, per Gd, are from rougher runs with fewer k-points, on the structure relaxed from parallel spins. With the full k-points, and relaxed only where that promised a gain, this state lies 5.0 meV per Gd below parallel spins. Relaxing this order promised next to no gain, so its structure is the one to which the parallel start relaxed. The list leaves out further states, from −1.1 up.", "At its size, the gap in r²SCAN+rVV10 is typically 20 to 40% too narrow, by our tests, and can be under half the real one."]}}